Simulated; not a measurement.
{"formula": "Sr6Pt2In", "space_group": "Immm", "property": "electric field gradients and quadrupole couplings", "method": {"name": "r²SCAN", "program": "dft", "known_error": "These runs use the DFT code's usual PAW data, as the ground state did."}, "notes": ["The gradients are for atoms at rest. Vzz is the tensor's principal value of largest size. A coupling is the size of eQVzz/h, for the isotope's tabulated quadrupole moment Q (Stone, IAEA, INDC(NDS)-0833, 2021). A site's number counts its element's sites in the structure's order.", "Spin–orbit coupling is left out, which can move the gradients at and beside Pt and In. In our tests it moved some heavy elements' by next to nothing, and Bi's in Bi₂Se₃ by over half.", "The gradients are those of the magnetic state, whose order, uneven filling of the orbitals or slight distortion can give a site a gradient or an asymmetry that the structure's symmetry forbids. Where it makes a site's atoms differ, the largest is given. An NQR line leaves out the hyperfine field of that order, which would split it.", "The remaining notes are on the crystal's structure and ground state.", "r²SCAN can give a metal moments that are too large, or that the real one lacks, and can choose the wrong order."], "caution": "Some of these results are doubtful; see the notes after them.", "structure": {"cell": {"a": 10.203, "b": 10.564, "c": 11.57}, "sites": [["Sr", "8l", 0, 0.3067, 0.2422], ["Sr", "8m", 0.1774, 0, 0.1587], ["Sr", "8n", 0.2908, 0.3244, 0], ["Pt", "4g", 0, 0.192, 0], ["Pt", "4i", 0, 0, 0.3744], ["In", "2b", 0, 0.5, 0.5], ["In", "2d", 0.5, 0, 0.5]], "relaxed_in": "r²SCAN", "starting_structure": "a calculated one from the Alexandria database"}, "values": {"sites": {"Sr1": {"Vzz_1e21_V_per_m2": -4.71, "asymmetry": 0.91, "isotope": "87Sr", "quadrupole_coupling_size_MHz": 34.7, "highest_NQR_line_MHz": 5.38}, "Sr2": {"Vzz_1e21_V_per_m2": -2.93, "asymmetry": 0.62, "isotope": "87Sr", "quadrupole_coupling_size_MHz": 21.6, "highest_NQR_line_MHz": 3.48}, "Sr3": {"Vzz_1e21_V_per_m2": -5.26, "asymmetry": 0.23, "isotope": "87Sr", "quadrupole_coupling_size_MHz": 38.8, "highest_NQR_line_MHz": 6.44}, "Pt1": {"Vzz_1e21_V_per_m2": -14.8, "asymmetry": 0.56, "Vzz_axis": "along b (towards a neighbouring In)"}, "Pt2": {"Vzz_1e21_V_per_m2": -9.93, "asymmetry": 0.53, "Vzz_axis": "along c (towards a neighbouring Pt)"}, "In1": {"Vzz_1e21_V_per_m2": -7.73, "asymmetry": 0.22, "isotope": "115In", "quadrupole_coupling_size_MHz": 144, "highest_NQR_line_MHz": 23.9}, "In2": {"Vzz_1e21_V_per_m2": 9.13, "asymmetry": 0.59, "isotope": "115In", "quadrupole_coupling_size_MHz": 170, "highest_NQR_line_MHz": 27.6}}}, "ground_state": {"method": "r²SCAN", "program": "dft", "energy_above_hull_meV_per_atom": 51, "magnetic_order": "ferromagnetic"}, "notes_on_the_results": {"notes": ["By Löwdin's projections in the DFT code, Pt1's d orbitals hold 9.20 electrons, and dxy + dx²−y² − (dxz + dyz)/2 − dz² is +0.01, with z along the axis of Vzz; Pt2's d orbitals hold 9.22 electrons, and dxy + dx²−y² − (dxz + dyz)/2 − dz² is +0.02, with z along the axis of Vzz. These counts move charge from anions to cations, so they compare only between sites with like neighbours, and to about 0.03 electron. A positive imbalance makes Vzz more positive, but uneven p orbitals, which aren't counted, often outweigh it.", "The gradient at Pt1 and Pt2 is what is left of large parts that cancel.", "At Sr1, Sr2, Sr3, In1 and In2, a coarser mesh of k-points may change the gradient by up to a quarter, or by 0.04 × 10²¹ V/m² where it is small.", "We haven't compared a gradient at Pt1 and Pt2 with measurement, so the known error doesn't cover it.", "Where the asymmetry is near 1, Vzz's sign and axis say little."]}, "run_times": {"this_property": ["r²SCAN single point with electric field gradients (18 atoms, 288 k-points, spin-polarised): 2.6 min on 16 vCPUs (Intel Xeon).", "r²SCAN single point with electric field gradients on a coarser k-mesh as a check (18 atoms, 192 k-points, spin-polarised): 68 s on 16 vCPUs (Intel Xeon).", "r²SCAN single point, 2 runs (18 atoms, 192 k-points, spin-polarised): 68 s to 4.4 min each on 16 vCPUs.", "Together these used 2.5 vCPU-hours."]}}